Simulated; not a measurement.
{"formula": "Tm3Co2Ge4", "space_group": "C2/m", "property": "electric field gradients and quadrupole couplings", "method": {"name": "r²SCAN", "program": "our DFT code", "known_error": "In our tests on 74 crystals, none a known magnet or with a U, 83 quadrupole couplings lay typically 10% from the measured ones, but small ones can be far off, and in four salts with nearly degenerate d orbitals Fe's Mössbauer splittings were mostly 1.6 to 3 times too large."}, "notes": ["The gradients are for atoms at rest. Vzz is the tensor's principal value of largest size. A coupling is the size of eQVzz/h, for the isotope's tabulated quadrupole moment Q (Stone, IAEA, INDC(NDS)-0833, 2021). A site's number counts its element's sites in the structure's order.", "The gradients are those of the magnetic state, whose order, uneven filling of the orbitals or slight distortion can give a site a gradient or an asymmetry that the structure's symmetry forbids. Where it makes a site's atoms differ, the largest is given. An NQR line leaves out the hyperfine field of that order, which would split it.", "In our tests on five metals of lanthanides with 4f in the core, each relaxed in both codes, our DFT code's and VASP's gradients at atoms other than the lanthanide and Pt differed by up to a quarter, and small ones and their asymmetries by more.", "Any hyperfine field from the 4f moments of Tm is left out.", "The remaining notes are on the crystal's structure and ground state.", "Tm is calculated as trivalent, with its 4f electrons held in the core, so their moment and levels are left out. Its PAW file is pslibrary's, regenerated with an added f projector that was set by agreement with VASP.", "r²SCAN puts the magnetic metals Cr, Fe and Co too low in energy beside many of their compounds, so one that has been made can seem unstable, most of all where that element is among its competing phases.", "r²SCAN can give a metal moments that are too large, or that the real one lacks, and can choose the wrong order."], "caution": "Some of these results are doubtful; see the notes after them.", "values": {"sites": {"Tm1": {"Vzz_1e21_V_per_m2": null}, "Tm2": {"Vzz_1e21_V_per_m2": null}, "Co": {"Vzz_1e21_V_per_m2": 4.69, "asymmetry": 0.96, "Vzz_axis": "at 84° to its shortest bond (to Ge)", "isotope": "59Co", "quadrupole_coupling_size_MHz": 47.6, "highest_NQR_line_MHz": 9.18}, "Ge1": {"Vzz_1e21_V_per_m2": 10.1, "asymmetry": 0.85, "isotope": "73Ge", "quadrupole_coupling_size_MHz": 48.0, "highest_NQR_line_MHz": 7.52}, "Ge2": {"Vzz_1e21_V_per_m2": -12.6, "asymmetry": 0.17, "isotope": "73Ge", "quadrupole_coupling_size_MHz": 59.9, "highest_NQR_line_MHz": 9.96}}}, "structure": {"cell": {"a": 10.43, "b": 4.122, "c": 7.924, "beta": 108.05}, "sites": [["Tm", "2a", 0, 0, 0], ["Tm", "4i", 0.3734, 0, 0.3089], ["Co", "4i", 0.312, 0, 0.6327], ["Ge", "4i", 0.0937, 0, 0.3999], ["Ge", "4i", 0.2913, 0, 0.9216]], "relaxed_in": "r²SCAN", "starting_structure": "a calculated one from the Open Quantum Materials Database"}, "ground_state": {"method": "r²SCAN", "program": "our DFT code", "energy_above_hull_meV_per_atom": 1, "magnetic_order_without_4f_moments": "antiferromagnetic"}, "notes_on_the_results": {"notes": ["In 10²¹ V/m², Vzz comes out as +1.65 (asymmetry 0.13) at Tm1 and −5.07 (asymmetry 0.16) at Tm2. That isn't given as a value, since the 4f electrons are frozen as a round shell, which leaves out their own gradient.", "By Löwdin's projections, Co's d orbitals hold 7.91 electrons, and dxy + dx²−y² − (dxz + dyz)/2 − dz² is +0.10, with z along the axis of Vzz. These counts move charge from anions to cations, so they compare only between sites with like neighbours, and to about 0.03 electron. A positive imbalance makes Vzz more positive, but uneven p orbitals, which aren't counted, often outweigh it.", "At Ge1 and Ge2, a coarser mesh of k-points may change the gradient by up to a quarter, or by 0.04 × 10²¹ V/m² where it is small.", "Where the asymmetry is near 1, Vzz's sign and axis say little."]}, "run_times": {"this_property": ["Our DFT code, r²SCAN single point with electric field gradients, 2 runs (18 atoms, spin-polarised): 3.2 min (315 k-points) and 7.7 min (672 k-points) on 16 vCPUs (AMD EPYC).", "Our DFT code, r²SCAN single point (18 atoms, 288 k-points, spin-polarised): 4.8 min on 16 vCPUs (AMD EPYC).", "Together these used 4.2 vCPU-hours."]}}